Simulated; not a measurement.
{"series": "Reduction of V(V) with 1 × L, at a net charge of 0, to V(IV), with a proton for each electron", "what_changes": "the ligand L", "about": "These values are gathered from the members' own records, and the series may have further members that aren't given here. A pair of members is compared in the methods that have both. The methods disagree on it if two put it in opposite orders, each by more than any stated margin, and it's otherwise too close to tell if one is within that margin. Signs are counted likewise. A percentage is null where the mean size is within the margin. Agreement between methods doesn't show that they're right.", "quantities": [{"quantity": "standard potential against the hydrogen electrode, in V, with 12 outer waters", "methods_and_checks": ["Single points in def2-TZVPD and SMD water, with any CCSD(T) in a local approximation (DLPNO) and near its basis limit, on B3LYP-D4's structures and vibrations of the lowest forms that a learned potential proposed, at 25 °C. Any CCSD(T) has ωB97M-V's outer waters. All methods share their arrangements, which scatter by about 6 kJ/mol a solute, so small differences between members may be chance. Against 76 potentials that were measured, or follow from measured constants, ωB97M-V's values with 12 outer waters were 0.20 V off on average (34% of their mean size), with a mean error of +0.12. The other methods' average misses were: PBE0-D3(BJ) 0.19, r²SCAN-D4 0.31, CCSD(T) 0.08 (on 12). Between like-charged cases that differ only in the ion or the ligand, the 104 changes were off by 35% of their measured mean size, and 96% of the 83 of 0.2 V or more had the right sign. Within one oxidation state, the 46 changes were off by 14% of their measured mean size, and 100% of the 35 of 0.2 V or more had the right sign. The check of ωB97M-V, whose marks were 0.3 V, 50% and 85%, was passed."], "members": [{"member": "chloride", "note": "[VO₂Cl(H₂O)₃] + H⁺ + e⁻ ⇌ [VOCl(OH)(H₂O)₂] + H₂O.", "ωB97M-V": 1.32, "PBE0-D3(BJ)": 1.32, "r²SCAN-D4": 0.68}, {"member": "fluoride", "note": "[VOF(OH)₂] + 2 H₂O + H⁺ + e⁻ ⇌ [VOF(OH)(H₂O)₃]. Its record lists a doubt.", "ωB97M-V": 1.13, "PBE0-D3(BJ)": 0.69, "r²SCAN-D4": 0.26}], "agreement": {"margin": 0.05, "all methods": {"on_each_member's_sign": {"agree": 2, "disagree": 0}, "on_each_pair's_order": {"agree": 1, "disagree": 0}}, "PBE0-D3(BJ) against ωB97M-V": {"on_each_member's_sign": {"agree": 2, "disagree": 0}, "on_each_pair's_order": {"agree": 1, "disagree": 0}, "mean_difference": -0.22, "mean_absolute_difference_as_percent_of_the_mean_size": 18.0, "mean_absolute_difference_in_changes_between_members_as_percent_of_their_mean_size": 231.6}, "r²SCAN-D4 against ωB97M-V": {"on_each_member's_sign": {"agree": 2, "disagree": 0}, "on_each_pair's_order": {"agree": 1, "disagree": 0}, "mean_difference": -0.755, "mean_absolute_difference_as_percent_of_the_mean_size": 61.6, "mean_absolute_difference_in_changes_between_members_as_percent_of_their_mean_size": 121.1}}}, {"quantity": "standard potential against the hydrogen electrode, in V, with no outer waters", "methods_and_checks": ["Single points in def2-TZVPD and SMD water, with any CCSD(T) in a local approximation (DLPNO) and near its basis limit, on B3LYP-D4's structures and vibrations of the lowest forms that a learned potential proposed, at 25 °C. Each species' form was chosen by ωB97M-V, allowing for outer waters, and so needn't be its lowest without them, or in another method. Against 76 potentials that were measured, or follow from measured constants, ωB97M-V's values with no outer waters were 0.47 V off on average (83% of their mean size), with a mean error of +0.43. The other methods' average misses were: PBE0-D3(BJ) 0.36, r²SCAN-D4 0.27, LC-ωPBE-D3(BJ) 0.44, CCSD(T) 0.29 (on 12). Between like-charged cases that differ only in the ion or the ligand, the 104 changes were off by 29% of their measured mean size, and 99% of the 83 of 0.2 V or more had the right sign. Within one oxidation state, the 46 changes were off by 18% of their measured mean size, and 100% of the 35 of 0.2 V or more had the right sign. The check of ωB97M-V, whose marks were 0.3 V, 50% and 85%, was missed."], "members": [{"member": "chloride", "note": "[VO₂Cl(H₂O)₃] + H⁺ + e⁻ ⇌ [VOCl(OH)(H₂O)₂] + H₂O.", "ωB97M-V": 1.18, "PBE0-D3(BJ)": 1.09, "r²SCAN-D4": 0.5, "LC-ωPBE-D3(BJ)": 1.21}, {"member": "fluoride", "note": "[VOF(OH)₂] + 2 H₂O + H⁺ + e⁻ ⇌ [VOF(OH)(H₂O)₃]. Its record lists a doubt.", "ωB97M-V": 0.66, "PBE0-D3(BJ)": 0.4, "r²SCAN-D4": -0.05, "LC-ωPBE-D3(BJ)": 0.57}], "agreement": {"margin": 0.05, "all methods": {"on_each_member's_sign": {"agree": 1, "disagree": 0, "too_close_to_tell": 1}, "on_each_pair's_order": {"agree": 1, "disagree": 0}}, "PBE0-D3(BJ) against ωB97M-V": {"on_each_member's_sign": {"agree": 2, "disagree": 0}, "on_each_pair's_order": {"agree": 1, "disagree": 0}, "mean_difference": -0.175, "mean_absolute_difference_as_percent_of_the_mean_size": 19.0, "mean_absolute_difference_in_changes_between_members_as_percent_of_their_mean_size": 32.7}, "r²SCAN-D4 against ωB97M-V": {"on_each_member's_sign": {"agree": 1, "disagree": 0, "too_close_to_tell": 1}, "on_each_pair's_order": {"agree": 1, "disagree": 0}, "mean_difference": -0.695, "mean_absolute_difference_as_percent_of_the_mean_size": 75.5, "mean_absolute_difference_in_changes_between_members_as_percent_of_their_mean_size": 5.8}, "LC-ωPBE-D3(BJ) against ωB97M-V": {"on_each_member's_sign": {"agree": 2, "disagree": 0}, "on_each_pair's_order": {"agree": 1, "disagree": 0}, "mean_difference": -0.03, "mean_absolute_difference_as_percent_of_the_mean_size": 6.5, "mean_absolute_difference_in_changes_between_members_as_percent_of_their_mean_size": 23.1}}}]}